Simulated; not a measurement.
{"formula": "Mg2AgGa3", "space_group": "Pmm2", "property": "optical response and colour of a metal", "method": {"name": "r²SCAN", "program": "dft", "known_error": "In our tests on 21 metals, its reflectance near 633 nm missed the measured one by 4 percentage points in the median, but by 19 to 28 in copper, TiN and AuAl₂, and in an earlier test by 38 in VN."}, "notes": ["The spectrum is that of independent particles, without local fields or spin–orbit coupling. The free electrons' damping isn't calculated, but taken as 0.1 eV. The transitions between bands are smeared by 0.1 eV, and their lifetimes, which would smooth peaks and dips, are left out.", "A reflectance is a flat surface's at normal incidence, and the colour is that of its mirror reflection in daylight. They and ε are means over polarisations. The film is free-standing and has that mean ε, and the sunlight is AM1.5G. The sphere is far smaller than the wavelength, and a value for a range is a mean over photon energy.", "The lowest plasmon is taken as the first energy at which ε₁ rises through zero with an ε₂ under 2, or under 5 if that zero is sharp. The strongest peak of energy loss can lie far higher. Over 8 eV ε₁ often grazes zero, so the plasmon can be many eV wide, and another zero could have counted. Its energy hasn't been tested against measurement."], "values": {"unscreened_plasma_energy_of_free_electrons_eV": 7.76, "least_unscreened_plasma_energy_over_polarisations_eV": 5.75, "polarisation_of_plasmon_and_onset": "along a", "lowest_plasmon_eV": 12.43, "interband_onset_eV": null, "reflectance_percent": {"450 nm": 79, "550 nm": 80, "633 nm": 80, "650 nm": 80}, "permittivity_at_633_nm": {"ε1": -26, "ε2": 36}, "interband_ε2": {"0.5 eV": 59, "0.75 eV": 41, "1 eV": 33, "1.25 eV": 29, "1.5 eV": 31, "2 eV": 33, "3 eV": 10, "5 eV": 2.8}, "plasmonic_quality_−ε1/ε2_at_633_nm": 0.72, "colour_CIELAB": {"L*": 92, "a*": 0, "b*": 1, "C*": 1}, "sunlight_absorbed_by_an_opaque_piece_percent": 21, "daylight_through_a_10_nm_film_percent": 12, "width_of_hyperbolic_range_eV": 0.0, "absorption_of_a_small_sphere_in_water_um2_per_um3": {"400 to 700 nm": 8.4, "700 to 1350 nm": 2.0}, "mean_interband_ε2_from_800_to_2500_nm": 35}, "structure": {"cell": {"a": 3.136, "b": 4.56, "c": 7.588}, "sites": [["Mg", "1a", 0, 0, 0], ["Mg", "1b", 0, 0.5, 0.485], ["Ag", "1c", 0.5, 0, 0.3257], ["Ga", "1c", 0.5, 0, 0.6658], ["Ga", "1d", 0.5, 0.5, 0.1554], ["Ga", "1d", 0.5, 0.5, 0.8211]], "relaxed_in": "r²SCAN", "starting_structure": "a calculated one from the Alexandria database"}, "ground_state": {"method": "r²SCAN", "program": "dft", "energy_above_hull_meV_per_atom": 37, "magnetic_order": "none"}, "notes_on_the_results": {"notes": ["The free electrons' plasma energy is 7.76 eV (9.5 along a, 7.5 along b and 5.7 along c). The plasmon is given for light polarised along a, where the crystal conducts best. With the transitions between bands, the lowest plasmon lies at 12.43 eV, where that polarisation's ε₁ rises through zero and ε₂, with the free electrons' part, is 0.51.", "Up to 8 eV, the mean ε₂ of the transitions between bands has a local peak of 45 at 1.8 eV. For light polarised along a, the ε₂ of the transitions between bands is already over 1 at 0.3 eV, the lowest energy that is looked at, so no onset is given. A clear window, in which it stays under 1 just above the plasmon, is looked for only where the plasmon lies under 5 eV.", "At 633 nm, by axis, ε is −22 + 9.4i along a, −34 + 44i along b and −21 + 55i along c. Depending on the polarisation, it reflects 85% along a, 79% along b and 75% along c, a contrast of 11 points by the unrounded values.", "The absorption of a small sphere of it in water has no strong, clear peak between 0.5 and 5 eV, but rises to 101 μm² per μm³ by 5 eV. The sphere's plasmon needs ε₁ near −3.5 and a small ε₂.", "From 1.12 eV to 1.76 eV, ε₁ is negative for one polarisation and positive for another. But to count as hyperbolic it has to be larger in size than ε₂ in both, and no such range is 0.05 eV wide. Within that stretch it comes nearest at 1.52 eV, where ε is −41 + 7.5i along a, −11 + 45i along b and 23 + 47i along c."]}, "run_times": {"this_property": ["r²SCAN single point with independent-particle optics (6 atoms, 560 k-points, 280-point k-mesh for the optics, 75 bands, k·p interpolation between the k-points): 76 s on 4 vCPUs (AMD EPYC)."]}}